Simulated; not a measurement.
{"formula": "MnSnO3", "space_group": "R-3", "property": "Mössbauer parameters", "of": {"nucleus": "119Sn"}, "method": {"name": "r²SCAN", "program": "dft", "known_error": "In our tests its isomer shifts missed 27 measured ones by 0.12 mm/s on average, and its splittings were typically a quarter off, and too large for tin(II)."}, "notes": ["The parameters are for atoms at rest. They are calculated without the U, on the structure and in the magnetic order that r²SCAN+U gave. The splitting has the sign of eQVzz, for the excited nucleus's tabulated quadrupole moment Q of −132 mb (Stone, IAEA, INDC(NDS)-0833, 2021).", "The hyperfine field rests on the calculated magnetic order, leaves out its orbital and dipolar parts, and isn't given as a value. At Sb in Pd₂MnSb it was 15% too large (Phys. Rev. C 13, OSTI 7362589).", "The isomer shift is against CaSnO₃ or SnO₂, from the density at the nucleus by a straight line that is fitted to measured shifts. How well it ranks similar crystals hasn't been tested.", "Spin–orbit coupling is left out, which can move the gradients at and beside Sn. In our tests it moved some heavy elements' by next to nothing, and Bi's in Bi₂Se₃ by over half.", "The gradients are those of the magnetic state, whose order, uneven filling of the orbitals or slight distortion can give a site a gradient or an asymmetry that the structure's symmetry forbids.", "The remaining notes are on the crystal's structure and ground state.", "In our tests on oxides of divalent Mn or Ni, the gap in r²SCAN with a U was mostly too narrow, by up to 1.8 eV.", "r²SCAN+U can choose the wrong magnetic order, or give one to a crystal that really has none."], "values": {"sites": {"Sn": {"isomer_shift_mm_per_s": 0.26, "quadrupole_splitting_mm_per_s": -0.36, "Vzz_1e21_V_per_m2": 4.29, "asymmetry": 0, "Vzz_axis": "along c", "contact_hyperfine_field_T": null}}}, "structure": {"cell": {"a": 5.377, "c": 14.504}, "sites": [["Mn", "6c", 0, 0, 0.137], ["Sn", "6c", 0, 0, 0.3486], ["O", "18f", 0.0174, 0.3088, 0.254]], "relaxed_in": "r²SCAN+U (U = 1.7 eV on Mn)", "starting_structure": "a measured one from the Crystallography Open Database"}, "ground_state": {"method": "r²SCAN+U", "program": "dft", "energy_above_hull_meV_per_atom": 1, "magnetic_order": "antiferromagnetic"}, "notes_on_the_results": {"notes": ["At Sn the calculation gives a contact hyperfine field of size 9.6 T.", "By Löwdin's projections, Sn's valence shell holds 0.85 s and 1.50 p electrons, of which the p orbital along the axis of Vzz holds 0.50 electrons, and the two across it 0.50 each on average. These counts move charge from anions to cations, so they compare only between sites with like neighbours, and to about 0.03 electron. So small an imbalance says little about the gradient. In a few test crystals an s electron was worth about +3.6 mm/s of shift, and a p electron −0.4."]}, "run_times": {"this_property": ["r²SCAN single point, 3 runs (10 atoms, spin-polarised): from 11 s (98 k-points) to 72 s (7×7×7 k-mesh) on 4 vCPUs (AMD EPYC), summing to 1.9 min.", "r²SCAN single point with electric field gradients (10 atoms, 7×7×7 k-mesh, spin-polarised): 27 s on 4 vCPUs (AMD EPYC).", "Together these used 9.2 vCPU-minutes."]}}